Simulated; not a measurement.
{"formula": "HfTiMn2Ir2Al2", "space_group": "P-4m2", "property": "relaxed structure and formation energy", "method": {"name": "r²SCAN", "program": "dft", "known_error": "On alloys and other crystals with few anions or none in our tests, it missed measured formation enthalpies by 0.05 eV per atom and volumes by 1.5% on average. Its competing phases and elements may have used any of our builds. Put on one zero, their energies agreed within 0.13 meV per atom in nine of ten, but about one magnetic run in fifty ended in another state."}, "notes": ["A learned potential took the relaxation's first steps, and DFT finished it. No distortion of lower symmetry was looked for, except any that an order of spins or orbitals brings, so the crystal may be unstable against one.", "The values with spin–orbit coupling rest on a further run, with no atom moved and the spins started along c. All the others leave it out.", "The hull is built from a list of measured and predicted phases of these elements, in the same method. Most of those were relaxed by a learned potential and then loosely by DFT, which in a few left the potential's cell as it was.", "In our tests the cohesive energies of 22 transition metals missed by 0.4 eV per atom on average, and a compound carries its elements' errors in proportion.", "A label such as Al1 counts that element's sites, in the structure's order.", "Our list of phases has no other structure of this formula, so none was compared.", "Its gap is called direct or indirect in the zone of the magnetic cell, which is 4 times as large as the crystal's primitive cell and folds its bands.", "r²SCAN can choose the wrong magnetic order, or give one to a crystal that really has none."], "caution": "Some of these results are doubtful; see the notes after them.", "structure": {"cell": {"a": 4.355, "c": 6.382}, "sites": [["Hf", "1a", 0, 0, 0], ["Ti", "1c", 0.5, 0.5, 0.5], ["Mn", "2g", 0, 0.5, 0.2628], ["Ir", "2g", 0, 0.5, 0.7405], ["Al", "1b", 0.5, 0.5, 0], ["Al", "1d", 0, 0, 0.5]], "relaxed_in": "r²SCAN", "before_relaxation": {"source": "a calculated one from the Open Quantum Materials Database", "space_group": "P-4m2", "cell": {"a": 4.321, "c": 6.12}, "sites": [["Hf", "1a", 0, 0, 0], ["Ti", "1c", 0.5, 0.5, 0.5], ["Mn", "2g", 0, 0.5, 0.2605], ["Ir", "2g", 0, 0.5, 0.7414], ["Al", "1b", 0.5, 0.5, 0], ["Al", "1d", 0, 0, 0.5]]}}, "values": {"formation_energy_eV_per_atom": -0.728, "energy_above_hull_meV_per_atom": 26, "cohesive_energy_eV_per_atom": 5.59, "band_gap_eV": 0.12, "gap_is_direct": false, "least_direct_gap_eV": 0.17, "density_g_per_cm3": 10.62, "volume_Å3_per_atom": 15.13, "magnetic_order": "antiferromagnetic", "kind_of_order_is_decided_in_this_method": true, "net_moment_μB_per_formula_unit": 0.0, "formation_energy_with_spin_orbit_eV_per_atom": -0.727, "band_gap_with_spin_orbit_eV": 0.1, "dimensions_of_bonding": 3, "is_polar": false, "nearest_neighbours_Å": {"Mn–Al": 2.65, "Ti–Mn": 2.65, "Ir–Al": 2.66, "Ti–Ir": 2.66, "Hf–Ir": 2.74}, "neighbours": {"Hf": "4 Ir at 2.74 Å, 4 Mn at 2.75 Å and 6 Al (4 at 3.08 and 2 at 3.19 Å)", "Ti": "4 Mn at 2.65 Å, 4 Ir at 2.66 Å and 4 Al at 3.08 Å", "Mn": "2 Ti at 2.65 Å, 4 Al (2 at 2.65 and 2 at 2.75 Å), 2 Hf at 2.75 Å and 5 Ir (1 at 3.05 and 4 at 3.08 Å)", "Ir": "2 Ti at 2.66 Å, 4 Al (2 at 2.66 and 2 at 2.74 Å), 2 Hf at 2.74 Å and 5 Mn (1 at 3.05 and 4 at 3.08 Å)", "Al1": "4 Ir at 2.74 Å, 4 Mn at 2.75 Å and 4 Hf at 3.08 Å", "Al2": "4 Mn at 2.65 Å, 4 Ir at 2.66 Å, 4 Ti at 3.08 Å and 2 Hf at 3.19 Å"}, "lowest_mixture_of_other_formulas": [{"formula": "TiMnIrAl", "space_group": "I-4m2", "share_of_atoms": 0.5, "formation_energy_eV_per_atom": -0.745, "structure_is_from": "OQMD"}, {"formula": "HfIrAl", "space_group": "Pnma", "share_of_atoms": 0.375, "formation_energy_eV_per_atom": -1.016, "structure_is_from": "OQMD"}, {"formula": "Mn", "share_of_atoms": 0.125}], "energy_above_that_mixture_meV_per_atom": 26}, "notes_on_the_results": {"notes": ["The formation energy is relative to hcp Hf, ω-Ti (lower in r²SCAN than its usual form), antiferromagnetic δ-Mn (lower in r²SCAN than its usual form), fcc Ir and fcc Al.", "In its magnetic order, a distortion strains the crystal by up to 2.7%, which is averaged out in the structure that is given.", "Spin–orbit coupling changes the gap by at most a third, and on average narrows the direct gaps by under a third of the least one, so the bands are taken not to be inverted by it. Its band edges weren't searched for again with spin–orbit coupling, so its gap with that may be too wide.", "Calculated moments can open a gap as narrow as this crystal's in one that is really a metal, as r²SCAN's do in TaSe₂, though a real gap may also be wider."]}, "run_times": {"relaxation_and_ground_state": ["The learned potential PET-OMat, first guess at the structure, which DFT may not use (8 atoms): 6 s on 4 vCPUs (AMD EPYC).", "r²SCAN single point, 2 runs (8 atoms, spin-polarised): 45 s (96 k-points) and 58 s (384 k-points, light settings) on 4 vCPUs (AMD EPYC).", "r²SCAN relaxation, 4 runs (spin-polarised): from 18 s (8 atoms, 288 k-points, 5 steps) to 82 s (32 atoms, 48 k-points, 6 steps) on 16 vCPUs (AMD EPYC), summing to 2.8 min.", "r²SCAN single point, 8 runs (spin-polarised): from 25 s (8 atoms, 384 k-points, light settings) to 51 s (8 atoms, 720 k-points) on 4 vCPUs (AMD EPYC), summing to 4.6 min.", "r²SCAN single point, 11 runs (spin-polarised): from 12 s (16 atoms, 200 k-points, light settings) to 76 s (32 atoms, 180 k-points) on 16 vCPUs (AMD EPYC), summing to 6.4 min.", "r²SCAN single point with band energies, 5 runs (32 atoms, spin-polarised): from 36 s (36 k-points, bands at 15 k-points) to 2.4 min (180 k-points, bands at 72 k-points) on 16 vCPUs (AMD EPYC), summing to 7.2 min.", "r²SCAN+SOC single point with band energies (32 atoms, 36 k-points, bands at 15 k-points): 1.8 min on 16 vCPUs (AMD EPYC).", "Together these used 5.3 vCPU-hours."]}}